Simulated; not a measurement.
{"formula": "Li3Mn2NpSe6", "space_group": "C2/m", "property": "electric field gradients and quadrupole couplings", "method": {"name": "r²SCAN", "program": "dft", "known_error": "In our tests on 74 crystals, none a known magnet or with a U, 83 quadrupole couplings lay typically 10% from the measured ones, but small ones can be far off, and in four salts with nearly degenerate d orbitals Fe's Mössbauer splittings were mostly 1.6 to 3 times too large."}, "notes": ["The gradients are for atoms at rest. Vzz is the tensor's principal value of largest size. A coupling is the size of eQVzz/h, for the isotope's tabulated quadrupole moment Q (Stone, IAEA, INDC(NDS)-0833, 2021). A site's number counts its element's sites in the structure's order.", "Spin–orbit coupling is left out, which can move the gradients at and beside Np. In our tests it moved some heavy elements' by next to nothing, and Bi's in Bi₂Se₃ by over half.", "The gradients are those of the magnetic state, whose order, uneven filling of the orbitals or slight distortion can give a site a gradient or an asymmetry that the structure's symmetry forbids. Where it makes a site's atoms differ, the largest is given. An NQR line leaves out the hyperfine field of that order, which would split it.", "The remaining notes are on the crystal's structure and ground state.", "A partly filled 5f shell has several states in r²SCAN, and a calculation can end in one that is up to 0.1 eV per atom above the lowest, with another gap and another ranking of the magnetic orders.", "The ground state's moments on neptunium are the spins alone, without the orbital moments that spin–orbit coupling brings. The real moments on neptunium, and their order, may be quite different, or they may vanish.", "Without a U, r²SCAN can turn an insulating sulfide or selenide with moments into a metal, as r²SCAN did GaV₄S₈ in our tests, though most such metals had no gap in HSE06 either.", "r²SCAN can give a metal moments that are too large, or that the real one lacks, and can choose the wrong order."], "caution": "Some of these results are doubtful; see the notes after them.", "values": {"sites": {"Li1": {"Vzz_1e21_V_per_m2": -0.04}, "Li2": {"Vzz_1e21_V_per_m2": 0.02}, "Mn": {"Vzz_1e21_V_per_m2": -0.17, "asymmetry": 0.33, "Vzz_axis": "at 54° to its shortest bond (to Se)", "isotope": "55Mn", "quadrupole_coupling_size_MHz": 1.32, "highest_NQR_line_MHz": 0.387}, "Np": {"Vzz_1e21_V_per_m2": null}, "Se1": {"Vzz_1e21_V_per_m2": -8.85, "asymmetry": 0.7}, "Se2": {"Vzz_1e21_V_per_m2": -9.21, "asymmetry": 0.69}}}, "structure": {"cell": {"a": 6.678, "b": 11.601, "c": 6.818, "beta": 109}, "sites": [["Li", "2a", 0, 0, 0], ["Li", "4g", 0, 0.3342, 0], ["Mn", "4h", 0, 0.1667, 0.5], ["Np", "2d", 0, 0.5, 0.5], ["Se", "4i", 0.2328, 0, 0.7436], ["Se", "8j", 0.2434, 0.1745, 0.2583]], "relaxed_in": "r²SCAN", "starting_structure": "a calculated one from the Alexandria database"}, "ground_state": {"method": "r²SCAN", "program": "dft", "energy_above_hull_meV_per_atom": 3, "magnetic_order": "ferromagnetic"}, "notes_on_the_results": {"notes": ["In 10²¹ V/m², Vzz comes out as −1.16 (asymmetry 0.79) at Np. That isn't given as a value, since the f shell may be partly filled, and this calculation can't be relied on for which of its orbitals are filled.", "By Löwdin's projections, Mn's d orbitals hold 5.33 electrons, and dxy + dx²−y² − (dxz + dyz)/2 − dz² is +0.01, with z along the axis of Vzz. These counts move charge from anions to cations, so they compare only between sites with like neighbours, and to about 0.03 electron. A positive imbalance makes Vzz more positive, but uneven p orbitals, which aren't counted, often outweigh it.", "At Li1, Li2, Se1 and Se2, a coarser mesh of k-points may change the gradient by up to a quarter, or by 0.04 × 10²¹ V/m² where it is small.", "At Li1 the asymmetry comes out as 0.15, and 7Li's coupling and highest NQR line as 0.038 and 0.019 MHz. Only Vzz is given as a value, and it shows only that the gradient is near zero, since in a metal so small a one may be mostly the k-mesh's noise.", "At Li2 the asymmetry comes out as 0.13, and 7Li's coupling and highest NQR line as 0.023 and 0.011 MHz. Only Vzz is given as a value, and it shows only that the gradient is near zero, since in a metal so small a one may be mostly the k-mesh's noise.", "The remaining notes are on the crystal's structure and ground state.", "The ground state's Fermi level lies about 0.3 eV below a gap of about 0.5 eV, with 1 hole between them for every 12 atoms. r²SCAN puts the filled 5f levels of neptunium too high and the empty ones too low, which can close a gap, and then makes its magnetic order unreliable."]}, "run_times": {"this_property": ["r²SCAN single point with electric field gradients, 2 runs (12 atoms, spin-polarised): 1.9 min (420 k-points) and 4.6 min (900 k-points) on 16 vCPUs (Intel Xeon).", "r²SCAN single point (12 atoms, 420 k-points, spin-polarised): 58 s on 16 vCPUs (AMD EPYC).", "Together these used 2.0 vCPU-hours."]}}